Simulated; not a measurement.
{"formula": "La2Ni3Ir", "space_group": "R-3m", "property": "orbital make-up of the electronic states", "method": {"name": "r²SCAN, with Löwdin's projections of the states", "program": "our DFT code", "known_error": "In our tests on 61 crystals, our DFT code and VASP agreed within 0.05 eV on a centre and 1 point on a share nine times in ten, but another choice of orbitals often changes a share by 10 to 60% of itself, and typically moves a centre by 0.1 eV, or by 0.3 for an early metal's d and 0.7 for a metal's p."}, "notes": ["Our DFT code projects the states on free atoms' orbitals, made orthogonal by Löwdin's method, and our own script averages over energy, so counts and shares are approximate.", "A shell's centre is the mean energy of the middle 80% of its filled states, over all its element's atoms, and its marks are the means around their 10% and 90% points. Its count includes its share of the bonds, so a formally empty shell has one too.", "Energies are from the Fermi level, and states are counted down to −12 eV, or −17 for La 5d. A shell may have gaps between its marks, so its centre is a mean and needn't be a level. Weight in a distant band can pull a mark far out, and the centre too.", "Densities of states are of both spins, and are converged to about 5%, except beside narrow peaks and in dips. Those at the Fermi level are averaged over about 0.1 eV, so beside a steep edge they take in its tail.", "The rest of the states lies in shells that aren't named, such as most elements' outer s, or in no orbital, as between the atoms. Most metals' empty p shells aren't projected on, so their neighbours' counts and shares take in part of that weight.", "The d shell of La is wide enough to take in part of the neighbours' states, so its weight in the filled states and at the Fermi level can be too high.", "The f shell of La is empty in the free atom, so its count is mixed in from other states, and its weight in the filled states and at the Fermi level depends much on the projection.", "These states are calculated without spin–orbit coupling, which would split Ir 5d."], "values": {"filled_shells": {"La 5d": {"electrons_per_atom": 2.5, "centre_eV": -2.91, "lower_mark_eV": -5.2, "upper_mark_eV": -0.7}, "La 4f": {"electrons_per_atom": 0.3, "centre_eV": -2.03, "lower_mark_eV": -3.8, "upper_mark_eV": -0.5}, "Ni 3d": {"electrons_per_atom": 8.8, "centre_eV": -1.82, "lower_mark_eV": -3.1, "upper_mark_eV": -0.8}, "Ir 5d": {"electrons_per_atom": 8.0, "centre_eV": -2.88, "lower_mark_eV": -4.3, "upper_mark_eV": -1.0}}, "states_at_the_fermi_level_per_eV_per_atom": 0.71, "mean_states_per_eV_per_atom_in_ranges_from_the_fermi_level": {"−1.5 to 0 eV": 1.53, "−0.3 to 0 eV": 0.69, "0 to 0.3 eV": 0.66, "0 to 1.5 eV": 0.82}, "shares_at_the_fermi_level_percent": {"Ni 3d": 41, "La 5d": 23, "Ir 5d": 11, "La 4f": 3, "the rest": 22}, "states_at_the_fermi_level_per_eV_per_atom_of_its_element": {"La 5d": 0.48, "La 4f": 0.065, "Ni 3d": 0.58, "Ir 5d": 0.48}}, "structure": {"cell": {"a": 5.186, "c": 13.078}, "sites": [["La", "6c", 0, 0, 0.3759], ["Ni", "9d", 0.5, 0, 0.5], ["Ir", "3a", 0, 0, 0]], "relaxed_in": "r²SCAN", "starting_structure": "a calculated one from the Alexandria database"}, "ground_state": {"method": "r²SCAN", "program": "our DFT code", "energy_above_hull_meV_per_atom": 20, "magnetic_order": "none"}, "notes_on_the_results": {"notes": ["Within 1.5 eV of the Fermi level the density of states, per eV and atom and averaged over about 0.1 eV, is highest (4.09) at −1.25 eV. It stays above half of that from −1.43 to −1.07 eV. Within 1.5 eV of the Fermi level it is lowest (0.44) at +0.45 eV."]}, "run_times": {"this_property": ["Our DFT code, r²SCAN single point with density of states (6 atoms, 9×9×9 k-mesh, 16×16×16 k-mesh for the density of states): 18 s on 16 vCPUs (AMD EPYC)."]}}